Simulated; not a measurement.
{"formula": "ScHf3Cu2", "space_group": "P4mm", "property": "electric field gradients and quadrupole couplings", "method": {"name": "r²SCAN", "program": "dft", "known_error": "In our tests on 74 crystals, none a known magnet or with a U, 83 quadrupole couplings lay typically 10% from the measured ones, but small ones can be far off, and in four salts with nearly degenerate d orbitals Fe's Mössbauer splittings were mostly 1.6 to 3 times too large."}, "notes": ["The gradients are for atoms at rest. Vzz is the tensor's principal value of largest size. A coupling is the size of eQVzz/h, for the isotope's tabulated quadrupole moment Q (Stone, IAEA, INDC(NDS)-0833, 2021). A site's number counts its element's sites in the structure's order.", "Spin–orbit coupling is left out, which can move the gradients at and beside Hf. In our tests it moved some heavy elements' by next to nothing, and Bi's in Bi₂Se₃ by over half.", "The gradients are those of the magnetic state, whose order, uneven filling of the orbitals or slight distortion can give a site a gradient or an asymmetry that the structure's symmetry forbids. Where it makes a site's atoms differ, the largest is given. An NQR line leaves out the hyperfine field of that order, which would split it."], "caution": "Some of these results are doubtful; see the notes after them.", "structure": {"cell": {"a": 3.155, "c": 11.265}, "sites": [["Sc", "1a", 0, 0, 0], ["Hf", "1a", 0, 0, 0.3104], ["Hf", "1b", 0.5, 0.5, 0.495], ["Hf", "1b", 0.5, 0.5, 0.8021], ["Cu", "1a", 0, 0, 0.6493], ["Cu", "1b", 0.5, 0.5, 0.1593]], "relaxed_in": "r²SCAN", "starting_structure": "a calculated one from the Open Quantum Materials Database"}, "values": {"sites": {"Sc": {"Vzz_1e21_V_per_m2": -1.21, "asymmetry": 0.0, "isotope": "45Sc", "quadrupole_coupling_size_MHz": 6.43, "highest_NQR_line_MHz": 1.38}, "Hf1": {"Vzz_1e21_V_per_m2": 2.51, "asymmetry": 0.0, "isotope": "177Hf", "quadrupole_coupling_size_MHz": 204, "highest_NQR_line_MHz": 43.8}, "Hf2": {"Vzz_1e21_V_per_m2": 1.18, "asymmetry": 0.0, "isotope": "177Hf", "quadrupole_coupling_size_MHz": 95.9, "highest_NQR_line_MHz": 20.6}, "Hf3": {"Vzz_1e21_V_per_m2": 2.13, "asymmetry": 0.0, "isotope": "177Hf", "quadrupole_coupling_size_MHz": 173, "highest_NQR_line_MHz": 37.1}, "Cu1": {"Vzz_1e21_V_per_m2": -4.15, "asymmetry": 0.0, "Vzz_axis": "along c", "isotope": "63Cu", "quadrupole_coupling_size_MHz": 22.1, "highest_NQR_line_MHz": 11.0}, "Cu2": {"Vzz_1e21_V_per_m2": -3.47, "asymmetry": 0.0, "Vzz_axis": "along c", "isotope": "63Cu", "quadrupole_coupling_size_MHz": 18.4, "highest_NQR_line_MHz": 9.22}}}, "ground_state": {"method": "r²SCAN", "program": "dft", "energy_above_hull_meV_per_atom": 54, "magnetic_order": "ferromagnetic", "kind_of_order_is_decided_in_this_method": false}, "notes_on_the_results": {"notes": ["By Löwdin's projections, Cu1's d orbitals hold 9.66 electrons, and dxy + dx²−y² − (dxz + dyz)/2 − dz² is −0.02, with z along the axis of Vzz; Cu2's d orbitals hold 9.69 electrons, and dxy + dx²−y² − (dxz + dyz)/2 − dz² is −0.02, with z along the axis of Vzz. These counts move charge from anions to cations, so they compare only between sites with like neighbours, and to about 0.03 electron. A positive imbalance makes Vzz more positive, but uneven p orbitals, which aren't counted, often outweigh it.", "At Sc, Hf1, Hf2 and Hf3, a coarser mesh of k-points may change the gradient by up to a quarter, or by 0.04 × 10²¹ V/m² where it is small.", "The remaining notes are on the crystal's structure and ground state.", "The magnetic order is undecided, since the lowest states are too close to rank with confidence. DFT often gives a metal weak moments that the real one lacks, so this one's may not be real."]}, "run_times": {"this_property": ["r²SCAN single point with electric field gradients, 2 runs (6 atoms, spin-polarised): 62 s (1,568 k-points) and 2.2 min (3,380 k-points) on 16 vCPUs (AMD EPYC).", "r²SCAN single point (6 atoms, 726 k-points, spin-polarised): 2.1 min on 4 vCPUs (AMD EPYC).", "Together these used 60 vCPU-minutes."]}}